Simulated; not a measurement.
{"formula": "Cr3B7O13F", "space_group": "F-43c", "property": "infrared spectrum", "method": {"name": "r²SCAN+U (U = 1 eV on Cr), from the harmonic vibrations at Γ and the Born charges, with those charges from Berry phases, and with the electronic permittivity in HSE06", "program": "dft", "known_error": "In our tests of r²SCAN on 200 measured infrared and Raman lines of 41 crystals, half of the frequencies were within 1.6% and nine in ten within 7%, soft ones worst, but no intensity was compared with a measurement; none of those tests was on a magnet."}, "notes": ["In our tests HSE06's electronic permittivity was 5% below the measured one in MnO, and 7 to 25% below PBEsol+U's in four oxides.", "By symmetry, the optical modes are 4A1 + 10E, seen in Raman spectra alone; 19T2, seen in both Raman and infrared spectra; and 6A2 + 18T1, seen in neither.", "Only a few kinds of bond are examined in naming a mode's motion, so it may also stretch others.", "The magnetic order has less symmetry than the atoms, and the modes are averaged over its domains, so any splitting that it causes is left out.", "The lines are at their harmonic, transverse frequencies, and a negative one is imaginary. Stability away from Γ wasn't calculated. Intensities are areas, averaged over directions and for a mole of the formula as it's written. A relative one has the largest as 100, and is null where symmetry forbids the line. Only the main shares of the kinetic energy are given.", "The remaining notes are on the crystal's structure and ground state.", "In our tests on oxides, the gap in r²SCAN with a U missed measured ones by 0.5 eV on average, and was about as often too wide as too narrow.", "r²SCAN+U can choose the wrong magnetic order, or give one to a crystal that really has none."], "caution": "The crystal's structure or ground state is in some doubt; see the notes after the results.", "structure": {"cell": {"a": 12.074}, "sites": [["Cr", "24c", 0, 0.25, 0.25], ["B", "24d", 0.25, 0, 0], ["B", "32e", 0.0801, 0.0801, 0.0801], ["O", "8a", 0, 0, 0], ["O", "96h", 0.0188, 0.0969, 0.1799], ["F", "8b", 0.25, 0.25, 0.25]], "relaxed_in": "r²SCAN+U (U = 1 eV on Cr)", "starting_structure": "a calculated one from the Alexandria database"}, "values": {"infrared_active_lines": 19, "strongest_line_cm-1": null, "as_calculated_for_the_unstable_structure": {"strongest_line_cm-1": 981, "its_intensity_km_per_mol": 9391, "total_intensity_km_per_mol": 20877, "highest_polar_longitudinal_frequency_cm-1": 1278, "lines": [{"frequency_cm-1": -141, "symmetry": "T2", "relative_intensity": 4, "raman_active": true, "kinetic_energy": "F 66%, Cr 33%"}, {"frequency_cm-1": -42, "symmetry": "T1", "relative_intensity": null, "raman_active": false, "kinetic_energy": "F 99%"}, {"frequency_cm-1": 48, "symmetry": "E", "relative_intensity": null, "raman_active": true, "kinetic_energy": "Cr 97%"}, {"frequency_cm-1": 136, "symmetry": "T2", "relative_intensity": 1, "raman_active": true, "kinetic_energy": "Cr 58%, F 29%"}, {"frequency_cm-1": 138, "symmetry": "A2", "relative_intensity": null, "raman_active": false, "kinetic_energy": "Cr 99%"}, {"frequency_cm-1": 188, "symmetry": "T2", "relative_intensity": 0, "raman_active": true, "kinetic_energy": "O 77%, B 20%"}, {"frequency_cm-1": 199, "symmetry": "T1", "relative_intensity": null, "raman_active": false, "kinetic_energy": "Cr 56%, O 28%, B 17%"}, {"frequency_cm-1": 220, "symmetry": "T1", "relative_intensity": null, "raman_active": false, "kinetic_energy": "O 49%, Cr 34%, B 18%"}, {"frequency_cm-1": 240, "symmetry": "E", "relative_intensity": null, "raman_active": true, "kinetic_energy": "O 82%, B 15%"}, {"frequency_cm-1": 257, "symmetry": "T2", "relative_intensity": 4, "raman_active": true, "kinetic_energy": "Cr 73%, O 20%"}, {"frequency_cm-1": 284, "symmetry": "T1", "relative_intensity": null, "raman_active": false, "kinetic_energy": "Cr 56%, O 37%"}, {"frequency_cm-1": 289, "symmetry": "T2", "relative_intensity": 14, "raman_active": true, "kinetic_energy": "Cr 47%, O 36%, B 17%"}, {"frequency_cm-1": 319, "symmetry": "T2", "relative_intensity": 0, "raman_active": true, "kinetic_energy": "O 62%, Cr 21%, B 17%"}, {"frequency_cm-1": 342, "symmetry": "T1", "relative_intensity": null, "raman_active": false, "kinetic_energy": "O 87%"}, {"frequency_cm-1": 360, "symmetry": "T1", "relative_intensity": null, "raman_active": false, "kinetic_energy": "O 72%, Cr 23%"}, {"frequency_cm-1": 371, "symmetry": "A1", "relative_intensity": null, "raman_active": true, "kinetic_energy": "O 93%"}, {"frequency_cm-1": 377, "symmetry": "T2", "relative_intensity": 0, "raman_active": true, "kinetic_energy": "O 69%, B 27%"}, {"frequency_cm-1": 387, "symmetry": "A2", "relative_intensity": null, "raman_active": false, "kinetic_energy": "O 85%"}, {"frequency_cm-1": 408, "symmetry": "T1", "relative_intensity": null, "raman_active": false, "kinetic_energy": "O 61%, B 33%", "motion": "stretches B–O"}, {"frequency_cm-1": 420, "symmetry": "E", "relative_intensity": null, "raman_active": true, "kinetic_energy": "O 91%"}, {"frequency_cm-1": 466, "symmetry": "E", "relative_intensity": null, "raman_active": true, "kinetic_energy": "O 81%, B 19%"}, {"frequency_cm-1": 467, "symmetry": "T2", "relative_intensity": 8, "raman_active": true, "kinetic_energy": "O 76%, Cr 16%"}, {"frequency_cm-1": 484, "symmetry": "T1", "relative_intensity": null, "raman_active": false, "kinetic_energy": "O 66%, B 26%"}, {"frequency_cm-1": 509, "symmetry": "T2", "relative_intensity": 9, "raman_active": true, "kinetic_energy": "O 65%, B 32%"}, {"frequency_cm-1": 522, "symmetry": "T1", "relative_intensity": null, "raman_active": false, "kinetic_energy": "O 72%, B 27%"}, {"frequency_cm-1": 572, "symmetry": "T1", "relative_intensity": null, "raman_active": false, "kinetic_energy": "O 68%, B 28%"}, {"frequency_cm-1": 593, "symmetry": "T2", "relative_intensity": 0, "raman_active": true, "kinetic_energy": "O 84%"}, {"frequency_cm-1": 618, "symmetry": "T1", "relative_intensity": null, "raman_active": false, "kinetic_energy": "O 66%, B 28%"}, {"frequency_cm-1": 627, "symmetry": "T2", "relative_intensity": 2, "raman_active": true, "kinetic_energy": "O 72%, B 25%"}, {"frequency_cm-1": 635, "symmetry": "E", "relative_intensity": null, "raman_active": true, "kinetic_energy": "O 77%, B 23%"}, {"frequency_cm-1": 645, "symmetry": "A2", "relative_intensity": null, "raman_active": false, "kinetic_energy": "O 74%, B 26%"}, {"frequency_cm-1": 651, "symmetry": "A1", "relative_intensity": null, "raman_active": true, "kinetic_energy": "O 66%, B 34%"}, {"frequency_cm-1": 687, "symmetry": "T1", "relative_intensity": null, "raman_active": false, "kinetic_energy": "O 81%, B 18%"}, {"frequency_cm-1": 689, "symmetry": "T2", "relative_intensity": 0, "raman_active": true, "kinetic_energy": "O 73%, B 27%"}, {"frequency_cm-1": 726, "symmetry": "A2", "relative_intensity": null, "raman_active": false, "kinetic_energy": "O 72%, B 27%"}, {"frequency_cm-1": 782, "symmetry": "E", "relative_intensity": null, "raman_active": true, "kinetic_energy": "O 94%"}, {"frequency_cm-1": 819, "symmetry": "T2", "relative_intensity": 0, "raman_active": true, "kinetic_energy": "O 88%"}, {"frequency_cm-1": 831, "symmetry": "T1", "relative_intensity": null, "raman_active": false, "kinetic_energy": "O 87%"}, {"frequency_cm-1": 885, "symmetry": "E", "relative_intensity": null, "raman_active": true, "kinetic_energy": "O 91%"}, {"frequency_cm-1": 890, "symmetry": "T2", "relative_intensity": 17, "raman_active": true, "kinetic_energy": "O 76%, B 23%"}, {"frequency_cm-1": 900, "symmetry": "A1", "relative_intensity": null, "raman_active": true, "kinetic_energy": "O 77%, B 23%"}, {"frequency_cm-1": 948, "symmetry": "A2", "relative_intensity": null, "raman_active": false, "kinetic_energy": "B 74%, O 26%", "motion": "stretches B–O"}, {"frequency_cm-1": 967, "symmetry": "T1", "relative_intensity": null, "raman_active": false, "kinetic_energy": "O 93%", "motion": "stretches B–O"}, {"frequency_cm-1": 973, "symmetry": "T2", "relative_intensity": 10, "raman_active": true, "kinetic_energy": "B 64%, O 36%", "motion": "stretches B–O"}, {"frequency_cm-1": 978, "symmetry": "T1", "relative_intensity": null, "raman_active": false, "kinetic_energy": "B 55%, O 45%", "motion": "stretches B–O"}, {"frequency_cm-1": 981, "symmetry": "T2", "relative_intensity": 100, "raman_active": true, "kinetic_energy": "B 65%, O 35%", "motion": "stretches B–O"}, {"frequency_cm-1": 993, "symmetry": "E", "relative_intensity": null, "raman_active": true, "kinetic_energy": "B 61%, O 39%", "motion": "stretches B–O"}, {"frequency_cm-1": 1067, "symmetry": "A1", "relative_intensity": null, "raman_active": true, "kinetic_energy": "O 64%, B 36%", "motion": "stretches B–O"}, {"frequency_cm-1": 1067, "symmetry": "T2", "relative_intensity": 13, "raman_active": true, "kinetic_energy": "B 63%, O 37%", "motion": "stretches B–O"}, {"frequency_cm-1": 1077, "symmetry": "T1", "relative_intensity": null, "raman_active": false, "kinetic_energy": "B 62%, O 37%", "motion": "stretches B–O"}, {"frequency_cm-1": 1104, "symmetry": "T2", "relative_intensity": 2, "raman_active": true, "kinetic_energy": "B 77%, O 23%", "motion": "stretches B–O"}, {"frequency_cm-1": 1157, "symmetry": "T1", "relative_intensity": null, "raman_active": false, "kinetic_energy": "B 75%, O 25%", "motion": "stretches B–O"}, {"frequency_cm-1": 1167, "symmetry": "E", "relative_intensity": null, "raman_active": true, "kinetic_energy": "B 92%", "motion": "stretches B–O"}, {"frequency_cm-1": 1189, "symmetry": "T2", "relative_intensity": 37, "raman_active": true, "kinetic_energy": "B 80%, O 20%", "motion": "stretches B–O"}, {"frequency_cm-1": 1194, "symmetry": "A2", "relative_intensity": null, "raman_active": false, "kinetic_energy": "B 58%, O 42%", "motion": "stretches B–O"}, {"frequency_cm-1": 1243, "symmetry": "E", "relative_intensity": null, "raman_active": true, "kinetic_energy": "B 67%, O 33%", "motion": "stretches B–O"}, {"frequency_cm-1": 1263, "symmetry": "T1", "relative_intensity": null, "raman_active": false, "kinetic_energy": "B 74%, O 26%", "motion": "stretches B–O"}]}}, "ground_state": {"method": "r²SCAN+U", "program": "dft", "energy_above_hull_meV_per_atom": 7, "magnetic_order": "antiferromagnetic", "kind_of_order_is_decided_in_this_method": false}, "notes_on_the_results": {"notes": ["No line or strength counts as a value, since the structure is unstable.", "The Born charges, as means over directions and each element's atoms, are 2.21 for Cr, 2.50 for B, −1.74 for O and −1.43 for F. A line's dipole needn't follow from the mean Born charges, since their principal values run from 1.64 to 2.49 for Cr and from −2.25 to −0.96 for O.", "An imaginary frequency means that in r²SCAN+U the crystal would distort along that vibration. Moving the atoms along the vibration at 141i cm⁻¹ would lower the space group to R3c or Iba2, or further, depending on how its components are combined.", "The remaining notes are on the crystal's structure and ground state.", "The lowest calculated mixture of competing phases rests on the fitted energy of Cr, with which that metal's compounds are usually off by 0.1 eV for each of its atoms, and seldom by over 0.3. Alloys and other metal-rich compounds of Cr are left out in r²SCAN+U, and one of them might lower the mixture.", "The magnetic order is undecided, since the lowest states are too close to rank with confidence.", "The gap depends on the order: in r²SCAN+U and on the same k-points, another state, with a net moment of 4.0 μB per formula unit, has a gap that is 0.36 eV narrower."]}, "run_times": {"this_property": ["r²SCAN+U finite-difference Γ-point phonons with their ground state (48 atoms, 50 k-points, spin-polarised): 96 min on 16 vCPUs (Intel Xeon).", "r²SCAN+U single point with Berry-phase polarisation, 49 runs (48 atoms, 4×4×4 k-mesh, spin-polarised): 37 s to 2.5 min each on 16 vCPUs, summing to 78 min.", "HSE06 single point (48 atoms, 2×2×2 k-mesh, spin-polarised): 20 min on 16 vCPUs (Intel Xeon).", "HSE06 DFPT permittivity and Born charges with their ground state (48 atoms, 2×2×2 k-mesh, further k-points of its own for the field's response, spin-polarised): 16 min on 32 vCPUs (Intel Xeon).", "Together these used 60 vCPU-hours."]}}